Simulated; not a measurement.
{"formula": "CaCoO3", "space_group": "P2_1/m", "property": "effective masses", "method": {"name": "r²SCAN+U without spin–orbit coupling or phonons, as the bare bands' conductivity masses, averaged over each edge's carriers at 300 K", "program": "The DFT code and BoltzTraP2 26.3.1"}, "notes": ["A carrier's mass is the harmonic mean over directions.", "The distance to the next band is the least at one k-point, among the states within 0.1 eV of the edge.", "The moments are held in their order, which a real crystal may have lost at 300 K. Another order, even of nearly the same energy, can halve or double a heavy mass.", "These masses can depend strongly on the U, and with the same U two codes differed by a quarter in one of our tests. Real carriers in such a crystal may hop as small polarons, which are left out.", "The remaining notes are on the crystal's structure and ground state.", "In our tests on oxides, the gap in r²SCAN with a U missed measured ones by 0.5 eV on average, and was about as often too wide as too narrow.", "r²SCAN+U can choose the wrong magnetic order, or give one to a crystal that really has none.", "With a U, an order of the d orbitals can distort a crystal far more than it really does."], "caution": "Some of these results are doubtful; see the notes after them.", "structure": {"cell": {"a": 2.922, "b": 7.032, "c": 5.034, "beta": 105.77}, "sites": [["Ca", "2e", 0.2517, 0.25, 0.5039], ["Co", "2a", 0, 0, 0], ["O", "2e", 0.9248, 0.25, 0.8723], ["O", "4f", 0.3719, 0.5465, 0.7535]], "relaxed_in": "r²SCAN+U (U = 2.3 eV on Co)", "starting_structure": "a calculated one from the Alexandria database"}, "values": {"electron_mass_mₑ": 5.1, "electron_masses_by_direction_mₑ": {"along b": 2.0, "at 15° from a": 18, "at 15° from the normal to the ab plane": 40}, "electron_density_of_states_mass_mₑ": 11, "effective_density_of_conduction_states_at_300_K_per_cm3": 9.2e+20, "distance_to_the_next_conduction_band_of_its_spin_eV": 0.02, "hole_mass_mₑ": 5.7, "hole_masses_by_direction_mₑ": {"along b": 3.6, "at 4° from a": 6.1, "at 4° from the normal to the ab plane": 12}, "hole_density_of_states_mass_mₑ": 16, "effective_density_of_valence_states_at_300_K_per_cm3": 1.6e+21, "distance_to_the_next_valence_band_of_its_spin_eV": 0.0}, "ground_state": {"method": "r²SCAN+U", "program": "dft", "energy_above_hull_meV_per_atom": 100, "magnetic_order": "antiferromagnetic"}, "notes_on_the_results": {"notes": ["The gap of these bands, 1.23 eV, is well under HSE06's, 2.13, but HSE06 can overstate the gaps of such compounds, so either may be the nearer.", "The magnetic cell is twice as large as the crystal's primitive cell. That folds the bands, so the next band can be the same one, brought from another wavevector.", "The remaining notes are on the crystal's structure and ground state.", "The crystal's relaxation began in space group Cmcm with 10 atoms in the primitive cell, and didn't keep that symmetry."], "on_the_method": {"known_error": "We have no test on magnets or on bands as narrow as its electrons' and holes', whose masses depend strongly on the functional and the U, and whose real carriers often hop as small polarons."}}, "run_times": {"this_property": ["r²SCAN+U single point with band energies, 6 runs (20 atoms, 210 k-points, spin-polarised): from 15 s (bands at 1 k-point) to 50 s (bands at 320 k-points) on 16 vCPUs, summing to 3.4 min.", "BoltzTraP2, band interpolation and Boltzmann transport (20 atoms, 22 bands, 595 irreducible k-points): 20 s on 4 vCPUs (Intel Xeon).", "Together these used 56 vCPU-minutes."]}}